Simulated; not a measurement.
{"formula": "Ti8VGa2", "space_group": "Immm", "property": "Bader charges", "method": {"name": "r²SCAN, with Bader's analysis of the density", "program": "our DFT code", "known_error": "In our tests on over 100 crystals, our DFT code's and VASP's mean charges of an element differed by 0.01 e in the median, and by about 0.3 e at most, in perchlorates, where our DFT code's match a calculation with all the electrons."}, "notes": ["Sites are numbered by element in the order of the structure's list, and are given only where an element's atoms differ by 0.05 e or more.", "A Bader charge is not an oxidation state: in a salt it's usually smaller, and in an alloy it also counts how the atoms share the space.", "Our own script averages the atoms' charges, and gives any maximum of the density on a bond between two like atoms of a non-metal or metalloid to those atoms.", "Electrons between the atoms, as in an electride, count as an atom's unless the density has a maximum there.", "The remaining notes are on the crystal's structure and ground state.", "r²SCAN can give a metal moments that are too large, or that the real one lacks, and can choose the wrong order."], "caution": "The crystal's structure or ground state is in some doubt; see the notes after the results.", "structure": {"cell": {"a": 4.617, "b": 6.168, "c": 12.779}, "sites": [["Ti", "4g", 0, 0.2707, 0], ["Ti", "4i", 0, 0, 0.1697], ["Ti", "8l", 0, 0.2179, 0.3657], ["V", "2b", 0, 0.5, 0.5], ["Ga", "4j", 0.5, 0, 0.3091]], "relaxed_in": "r²SCAN", "starting_structure": "a calculated one from the Alexandria database"}, "values": {"mean_charges_e": {"Ti": 0.6, "V": -1.27, "Ga": -1.79}, "charges_of_unlike_sites_e": {"Ti1": 0.57, "Ti2": 0.74, "Ti3": 0.56}, "mean_basin_volumes_Å3": {"Ti": 14.2, "V": 20.3, "Ga": 24.2}}, "ground_state": {"method": "r²SCAN", "program": "our DFT code", "energy_above_hull_meV_per_atom": 74, "magnetic_order": "antiferromagnetic", "kind_of_order_is_decided_in_this_method": false}, "notes_on_the_results": {"notes": ["The remaining notes are on the crystal's structure and ground state.", "The magnetic order is undecided, since the lowest states are too close to rank with confidence."]}, "run_times": {"this_property": ["Our DFT code, r²SCAN single point with Bader charges (22 atoms, 240 k-points, spin-polarised): 2.2 min on 16 vCPUs (AMD EPYC)."]}}